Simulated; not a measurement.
{"formula": "Li3AlF6", "space_group": "C2/c", "property": "effective masses", "method": {"name": "r²SCAN without spin–orbit coupling or phonons, as the bare bands' conductivity masses, averaged over each edge's carriers at 300 K", "program": "The DFT code and BoltzTraP2 26.3.1", "known_error": "We have no test on bands as narrow as its holes', whose masses depend strongly on the functional, and whose real carriers often hop as small polarons, while in our tests the electrons' masses of 12 semiconductors were 8% off HSE06's."}, "notes": ["A carrier's mass is the harmonic mean over directions.", "The distance to the next band is the least at one k-point, among the states within 0.1 eV of the edge.", "A density-of-states mass gives the effective density of states at 300 K, and can lie under the conductivity mass where a band isn't parabolic.", "Values are capped at 50 mₑ. A heavier mass is only rough, and the interpolation's noise can make it far too light.", "Coordinates of k are in the reciprocal axes of the conventional cell.", "The remaining notes are on the crystal's structure and ground state.", "The gap of a halide in r²SCAN is typically 25 to 35% too narrow, by our tests."], "values": {"electron_mass_mₑ": 0.7, "electron_masses_by_direction_mₑ": {"at 4° from a": 0.69, "across that direction": 0.7}, "electron_density_of_states_mass_mₑ": 0.69, "effective_density_of_conduction_states_at_300_K_per_cm3": 1.4e+19, "conduction_bottom_at": "Γ", "distance_to_the_next_conduction_band_eV": 1.13, "hole_mass_mₑ": 43, "hole_masses_by_direction_mₑ": {"along c": 16, "along b": "over 50", "normal to the bc plane": "over 50"}, "hole_density_of_states_mass_mₑ": 24, "effective_density_of_valence_states_at_300_K_per_cm3": 2.9e+21, "valence_top_at": "zone-boundary point k = (1, 0, 0)", "distance_to_the_next_valence_band_eV": 0.0}, "structure": {"cell": {"a": 14.094, "b": 8.365, "c": 9.79, "beta": 94.86}, "sites": [["Li", "4e", 0, 0.1885, 0.25], ["Li", "8f", 0.0225, 0.3493, 0.5394], ["Li", "8f", 0.1407, 0.147, 0.7684], ["Li", "8f", 0.168, 0.2911, 0.0529], ["Li", "8f", 0.2022, 0.1409, 0.4322], ["Al", "4a", 0, 0, 0], ["Al", "8f", 0.1627, 0.4975, 0.2966], ["F", "8f", 0.07, 0.0035, 0.1608], ["F", "8f", 0.0717, 0.1592, 0.437], ["F", "8f", 0.0759, 0.1561, 0.9385], ["F", "8f", 0.0809, 0.4928, 0.9295], ["F", "8f", 0.0955, 0.3436, 0.2024], ["F", "8f", 0.1016, 0.3474, 0.6974], ["F", "8f", 0.2303, 0.3444, 0.8868], ["F", "8f", 0.2352, 0.3494, 0.3922], ["F", "8f", 0.2495, 0.4812, 0.1674]], "relaxed_in": "r²SCAN", "starting_structure": "a calculated one from the Materials Project"}, "ground_state": {"method": "r²SCAN", "program": "dft", "energy_above_hull_meV_per_atom": 0, "magnetic_order": "none"}, "notes_on_the_results": {"notes": ["The valence band comes within 0.02 eV of its top at Γ too.", "Holes, whose edge lies at the zone-boundary point k = (1, 0, 0): 16.5 mₑ along c, 130 along b and 510 normal to the bc plane, with a harmonic mean of 42.9. Their band comes within 0.02 eV of that edge at Γ, where the gap counts as direct. Their density-of-states mass, with all bands and valleys, is 23.5 mₑ. At the edge's own wavevector, the next band lies 0.12 eV lower. Among the states within 0.1 eV of the edge, that vertical distance falls to zero."]}, "run_times": {"this_property": ["r²SCAN single point with band energies, 5 runs (60 atoms, 18 k-points): from 48 s (bands at 30 k-points) to 80 s (bands at 194 k-points) on 16 vCPUs, summing to 5.3 min.", "BoltzTraP2, band interpolation and Boltzmann transport (60 atoms, 18 bands, 382 irreducible k-points): 7 s on 4 vCPUs (AMD EPYC).", "Together these used 85 vCPU-minutes."]}}